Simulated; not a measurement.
{"formula": "LiAl(CN2)2", "space_group": "Pbcn", "property": "relaxed structure and formation energy", "method": {"name": "r²SCAN", "program": "dft", "known_error": "On compounds other than oxides and halides in our tests, it missed measured formation enthalpies by 0.06 eV per atom and volumes by 1.6% on average. Its competing phases and elements may have used any of our builds. Put on one zero, their energies agreed within 0.13 meV per atom in nine of ten, but about one magnetic run in fifty ended in another state."}, "notes": ["A learned potential took the relaxation's first steps, and DFT finished it. No distortion of lower symmetry was looked for, except any that an order of spins or orbitals brings, so the crystal may be unstable against one.", "The hull is built from a list of measured and predicted phases of these elements, in the same method. Most of those were relaxed by a learned potential and then loosely by DFT, which in a few left the potential's cell as it was.", "A label such as N1 counts that element's sites, in the structure's order.", "The formation energy is relative to bcc Li, fcc Al, graphite and N₂ molecules.", "Our list of phases has no other structure of this formula, so none was compared.", "The gap in r²SCAN is typically 20 to 30% too narrow, by our tests."], "structure": {"cell": {"a": 9.17, "b": 6.406, "c": 5.381}, "sites": [["Li", "4c", 0, 0.1177, 0.25], ["Al", "4c", 0, 0.6216, 0.25], ["C", "8d", 0.2464, 0.3697, 0.088], ["N", "8d", 0.1138, 0.3986, 0.0659], ["N", "8d", 0.1238, 0.1549, 0.6081]], "relaxed_in": "r²SCAN", "before_relaxation": {"source": "a calculated one from the Materials Project", "space_group": "Pbcn", "cell": {"a": 9.214, "b": 6.542, "c": 5.479}, "sites": [["Li", "4c", 0, 0.1207, 0.25], ["Al", "4c", 0, 0.6206, 0.25], ["C", "8d", 0.2461, 0.3688, 0.088], ["N", "8d", 0.1134, 0.4005, 0.0639], ["N", "8d", 0.1242, 0.1578, 0.6102]]}}, "values": {"formation_energy_eV_per_atom": -0.654, "energy_above_hull_meV_per_atom": 0, "cohesive_energy_eV_per_atom": 5.6, "band_gap_eV": 4.02, "gap_is_direct": false, "least_direct_gap_eV": 4.04, "density_g_per_cm3": 2.39, "volume_Å3_per_atom": 9.88, "magnetic_order": "none", "dimensions_of_bonding": 3, "is_polar": false, "nearest_neighbours_Å": {"C–N": 1.21, "Al–N": 1.98, "Li–N": 2.22}, "neighbours": {"Li": "6 N (2 at 2.22, 2 at 2.25 and 2 at 2.30 Å) [LiN₆ octahedron, angles 76 to 104°]", "Al": "6 N (2 at 1.98, 2 at 2.00 and 2 at 2.03 Å) [AlN₆ octahedron, angles 79 to 96°]", "C": "2 N at 1.21 and 1.24 Å (179° apart)", "N1": "1 C at 1.24 Å, 2 Al at 2.00 and 2.03 Å and 1 Li at 2.30 Å", "N2": "1 C at 1.21 Å, 1 Al at 1.98 Å (C–N–Al 134°) and 2 Li at 2.22 and 2.25 Å"}, "shortest_distances_of_other_pairs_Å": {"Li–Li": 3.08, "Al–Al": 3.11, "Li–Al": 3.17}, "lowest_mixture_of_other_formulas": [{"formula": "Li2CN2", "space_group": "I4/mmm", "share_of_atoms": 0.312, "formation_energy_eV_per_atom": -0.765, "structure_is_from": "the Materials Project"}, {"formula": "N2", "space_group": "Pa-3", "share_of_atoms": 0.25, "formation_energy_eV_per_atom": -0.016, "structure_is_from": "the Materials Project"}, {"formula": "AlN", "space_group": "P6_3mc", "share_of_atoms": 0.25, "formation_energy_eV_per_atom": -1.631, "structure_is_from": "the Materials Project"}, {"formula": "C", "share_of_atoms": 0.188}], "energy_above_that_mixture_meV_per_atom": -3}, "notes_on_the_results": {"notes": ["Through its 6 N, Li shares edges with 2 Li and 4 Al. Through its 6 N, Al shares edges with 4 Li and 2 Al. That count leaves out C.", "The relaxed crystal is itself among the listed phases, one from the Materials Project, and the Materials Project or the COD lists a sample in its space group.", "No moments survive from a start with parallel spins.", "The band gap is indirect, from a point near k = (0, 0, 0.17) to a point near k = (0, 0, 0.32). At their nearest, the two edges' k-points lie 0.18 Å⁻¹ apart. The least direct gap lies at a point near k = (0, 0, 0.23). Here k is in the reciprocal axes of the conventional cell."]}, "run_times": {"relaxation_and_ground_state": ["The learned potential PET-MAD, first guess at the structure, which DFT may not use (32 atoms): 11 s on 4 vCPUs (AMD EPYC).", "r²SCAN single point (32 atoms, 36 k-points, spin-polarised): 21 s on 4 vCPUs (AMD EPYC).", "r²SCAN single point (32 atoms, 120 k-points): 8 s on 16 vCPUs (AMD EPYC).", "r²SCAN relaxation (32 atoms, 36 k-points, 6 steps): 8 s on 16 vCPUs (AMD EPYC).", "r²SCAN single point with band energies, 2 runs (32 atoms, 36 k-points): 10 s (bands at 15 k-points) and 12 s (bands at 74 k-points) on 16 vCPUs (AMD EPYC).", "r²SCAN single point with band energies (32 atoms, 36 k-points, bands at 7 k-points): 11 s on 4 vCPUs (AMD EPYC).", "Together these used 13 vCPU-minutes."]}}